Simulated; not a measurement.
{"step": "CH3C(CH3)NH* → CH3C(CH3)N* + H*", "face": "Mo₃Si(110)", "about": "Part of a network of reactions for the thermal atomic layer deposition of Mo3Si on itself. The slab was cut from the crystal at rev-vdW-DF2's lattice (a = 4.891 Å), and is 6.7 Å thick, with its lowest 44% of atoms held and Si outermost. In rev-vdW-DF2 it had the lowest surface energy of 15 endings of 5 low-index faces that aren't polar, each in its smallest cell, at chemical potentials midway between those of the film's equilibria with its two neighbouring solids. In rev-vdW-DF2's tests of this slab with Cl, CO and an adatom, a finer k-mesh than the energies' moved an energy of adsorption by up to 0.008 eV (0.5%), a wider cell (where the site was the same) by 0.005 eV (0.3%), and more held layers by 0.05 eV (3.1%), where the percentages are of those energies' mean size.", "method": "Plane-wave PAW DFT in our DFT code. rev-vdW-DF2 made the structures and vibrations, from starts that learned potentials proposed, and r²SCAN+rVV10, optB88-vdW and RPBE are single points on those structures. optB88-vdW is close kin to rev-vdW-DF2, so their agreement shows little, and RPBE has no dispersion, so it binds large fragments too weakly. A star marks what is adsorbed. Each fragment is alone in its cell on a clean face, where a film that grows is crowded and rough. Energies are electronic, with no zero-point energy unless they say so. The slab is Mo48Si24, with its lowest 32 atoms held, in a cell of 1.35 nm² by 25 Å, with a dipole correction. Its k-mesh is 2×2 shifted for structures and 3×3 shifted for energies, which are extrapolated from a Gaussian smearing of 0.2 eV. Each energy had a search for lower electronic states. rev-vdW-DF2's also tested for a magnet, and the other methods have spin only where it found one. Wavenumbers are with the slab held still, so by the reduced mass the stretch of a bond to one of its atoms is too low, by up to about half where that atom is much the lighter. Reactants and products are each at their lowest found, and apart, from runs that aren't among those timed here. Free molecules and solids were relaxed in rev-vdW-DF2 too, in cells and meshes of their own, and each method has one cutoff for them and the slab. Atoms count as bonded within 1.22 times the sum of their covalent radii plus 0.1 Å, and hollows of different stacking aren't told apart.", "search": "The learned potential PET-MAD began 18 scans and 40 guesses with the bonds half made, and refined the lowest, which it also tried at 24 other places. Another learned potential climbed from 32 copies of the lowest tops. DFT tried 4 of the lowest paths, and a lower one may exist. Moves between sites and conformers are taken to be faster than the step. One calculator jumped between all these structures, which is the likely cause of any warning on its trajectory's energy.", "known_errors": ["Against 15 barriers of small molecules on Ru, Rh, Ir and NiAl, derived from measurements (three are those of functionals that match molecular beams, one of them RPBE), the mean absolute error was 0.41 eV (46% of the mean size) in rev-vdW-DF2, 0.50 (55%) in r²SCAN+rVV10, 0.35 (39%) in optB88-vdW and 0.16 (18%) in RPBE. On average rev-vdW-DF2 put the 7 from the gas 0.56 eV (77%) too low, the 5 splittings on the surface 0.29 eV (31%) too low and the 3 recombinations 0.28 eV (22%) too high. In rev-vdW-DF2, 29 differences between them of over 0.2 eV (0.87 on average) were 58% off, and 86% had the right sign. So rev-vdW-DF2 missed our pass mark (0.2 eV and 25%, with differences under 50% off and 85% right in sign). RPBE met it. Trends between faces are barely tested. No measured case had a halogen, a precursor or a large ligand, or was on Mo or a silicide.", "A random 162 steps were searched again on PET-MAD alone, about three times as hard and from another seed. In rev-vdW-DF2 its top was over 0.1 eV lower (about 14% of a typical barrier) in 24, and that much higher in 11. Only 10 of the lower ones were converged saddles that lead to the products, and those were at most 0.5 eV lower.", "As a test of the program alone, VASP made r²SCAN+rVV10 single points on the same structures for 1099 steps of smaller fragments without spin. Its barriers differed from our DFT code's by a mean 0.004 eV (0.6% of their mean size), and by at most 0.03."], "outcome": "The top is a saddle that was converged on DFT's forces, with a negative curvature along its mode. DFT relaxations from its two sides gave the structures before and after it. Those could stop at 0.05 eV/Å, so either may be a shelf and no true minimum.", "top_above_the_reactants_eV": {"rev-vdW-DF2": 1.15, "r²SCAN+rVV10": 1.18, "optB88-vdW": 1.2, "RPBE": 1.01, "range": "0.19 eV, 17% of their mean size (0.05 eV without RPBE)"}, "top_above_the_free_molecule_eV": {"rev-vdW-DF2": -0.24, "r²SCAN+rVV10": -0.26, "optB88-vdW": -0.19, "RPBE": 0.74, "range": "1.00 eV, 280% of their mean size (0.07 eV without RPBE)", "signs": "differ, but only by RPBE's"}, "reaction_energy_eV": {"rev-vdW-DF2": 0.02, "r²SCAN+rVV10": -0.01, "optB88-vdW": 0.03, "RPBE": -0.12, "range": "0.15 eV, of values near zero (0.04 eV without RPBE)", "signs": "too near zero to tell"}, "rates": {"about": "By transition-state theory, at kT/h over the highest in free energy of the top and the two sides, with no tunnelling, diffusion or count of equivalent paths. Where two fragments meet, a constant is per site, and is to be multiplied by both coverages. The adsorbate's atoms vibrate harmonically on a rigid slab, with imaginary modes and those under 50 cm⁻¹ raised to that, which understates the entropy of what is loosely bound.", "°C": [200, 300, 400], "forward": {"rev-vdW-DF2_zero_point_change_to_the_top_eV": -0.21, "rev-vdW-DF2_prefactor_over_the_top_at_300_°C_per_s": "3.0e+14", "log10_rate_constant_per_s": {"rev-vdW-DF2": [4.3, 6.2, 7.6], "r²SCAN+rVV10": [4.1, 6.0, 7.4], "optB88-vdW": [3.9, 5.8, 7.2], "RPBE": [5.9, 7.5, 8.6], "range": [2.0, 1.7, 1.4], "range_without_RPBE": [0.4, 0.4, 0.4]}}, "backward": {"rev-vdW-DF2_zero_point_change_to_the_top_eV": -0.07, "rev-vdW-DF2_prefactor_over_the_top_at_300_°C_per_s": "9.9e+12", "log10_rate_constant_per_s": {"rev-vdW-DF2": [1.7, 3.7, 5.2], "r²SCAN+rVV10": [1.1, 3.2, 4.7], "optB88-vdW": [1.2, 3.4, 4.8], "RPBE": [1.7, 3.7, 5.1], "range": [0.6, 0.5, 0.5], "range_without_RPBE": [0.6, 0.5, 0.5]}}, "from_the_gas": {"about": "Of an ideal gas that is trapped at every collision, and then either leaves or takes this step, on 15 sites a nm².", "collisions_per_site_and_s_at_10_Pa": [11000.0, 9700.0, 9000.0], "log10_chance_per_collision": {"rev-vdW-DF2": [-0.4, -0.9, -1.2], "r²SCAN+rVV10": [-0.3, -0.7, -1.0], "optB88-vdW": [-0.9, -1.3, -1.6], "RPBE": [-10.6, -9.4, -8.5], "range": [10.3, 8.7, 7.5], "range_without_RPBE": [0.6, 0.6, 0.6]}}}, "in_rev-vdW-DF2": {"apart": {"CH3C(CH3)NH*": "C to 1 Mo; N to 1 Mo and 1 Si", "CH3C(CH3)N*": "N to 1 Mo and 1 Si", "H*": "H to 3 Mo"}, "along_the_path": {"before": {"eV_against_the_top_on_the_structures_mesh": -0.95, "parting_N10–H11_Å": 1.03, "bonded": "N to 1 Si"}, "top": {"eV_against_the_top_on_the_structures_mesh": 0.0, "parting_N10–H11_Å": 1.29, "bonded": "N to 1 Mo and 1 Si; H to 1 Mo"}, "after": {"eV_against_the_top_on_the_structures_mesh": -1.1, "parting_N10–H11_Å": 2.35, "bonded": "N to 1 Mo and 1 Si; H to 3 Mo"}}, "at_the_top": {"bonds_to_the_slab_Å": {"N10–Si(s)": [1.85], "N10–Mo(s)": [2.37], "H11–Mo(s)": [2.01]}, "own_bonds_Å": {"C1–C5": 1.49, "C5–C6": 1.49, "C5–N10": 1.31, "N10–H11": 1.29}, "bader_charge_e": -0.55, "bader_charges_e": {"C1": 0.01, "C5": 0.6, "C6": 0.01, "N10": -1.49}, "work_function_eV": {"clean": 4.7, "with_it": 3.89}, "d_band_centre_of_the_bonded_atoms_when_clean_eV": -0.28, "largest_move_of_a_slab_atom_Å": 0.11, "wavenumbers_cm-1": "1076i 42 74 88 97 129 190 251 259 423 463 600 798 827 903 935 1040 1052 1203 1288 1345 1348 1396 1408 1410 1424 1527 2911 2917 2972 2981 3019 3030", "structure_Å": "C1 0.00 0.00 3.06; H2 -0.65 -0.46 3.82; H3 -0.64 0.51 2.32; H4 0.63 0.74 3.58; C5 0.85 -1.05 2.43; C6 1.95 -1.67 3.23; H7 2.21 -2.67 2.86; H8 1.69 -1.72 4.29; H9 2.85 -1.03 3.14; N10 0.67 -1.40 1.18; H11 0.47 -0.41 0.37; Mo(s) -0.88 -1.54 -0.60; Si(s) 1.62 -2.52 0.04"}}, "notes": ["No barrier was sought between the gas and its adsorbed state."], "run_times": ["a search for a fragment's poses with the learned potential PET-MAD (83 atoms): 511 s on 16 vCPUs (AMD EPYC).", "a search for a step's saddles with the learned potential PET-MAD (83 atoms): 628 s on 16 vCPUs (AMD EPYC).", "rev-vdW-DF2 search for a saddle and its ends in our DFT code, with the learned potential PET-MAD choosing the steps, 2 runs (83 atoms): 649 to 1,463 s each on 16 vCPUs (AMD EPYC).", "rev-vdW-DF2 relaxation of a slab in our DFT code (72 atoms): 31 s on 16 vCPUs (AMD EPYC).", "rev-vdW-DF2 single point on a slab in our DFT code, with a search for lower electronic states, 3 runs (72 to 83 atoms): 15 to 283 s each on 16 vCPUs (AMD EPYC).", "r²SCAN+rVV10 single point on a slab in our DFT code, with a search for lower electronic states, 2 runs (72 to 83 atoms): 108 to 154 s each on 16 vCPUs (AMD EPYC).", "optB88-vdW single point on a slab in our DFT code, with a search for lower electronic states, 2 runs (72 to 83 atoms): 43 to 67 s each on 16 vCPUs (AMD EPYC).", "RPBE single point on a slab in our DFT code, with a search for lower electronic states, 2 runs (72 to 83 atoms): 35 to 48 s each on 16 vCPUs (AMD EPYC).", "searches for saddles and their ends with a learned potential, and not DFT (83 atoms): 9 s on one shared H100.", "rev-vdW-DF2 force constants of an adsorbate by finite differences in our DFT code, 2 runs (83 atoms): 655 to 1,149 s each on 16 vCPUs (AMD EPYC, Intel Xeon)."]}